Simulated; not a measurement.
{"title": "Selective deposition: a molecule's loss from a full layer of aniline on amorphous HfO₂ with 6.7 OH per nm², by heat", "notation": "A star marks what is bound to the surface. Where an atom or a bond is called the face's, it may be the layer's.", "scope": "Only a few sorts of loss were searched, and “the by-product” is whatever leaves the layer. The molecule's going back as it came isn't among them. A step that takes a proton of the face's was tried only for a molecule with one nearby. No other isomer of what leaves was searched.", "series": [{"series": "Selective deposition: a molecule's loss from a layer of aniline on each surface, by heat", "what_changes": "the surface"}, {"series": "Selective deposition: a molecule's loss from a layer of each inhibitor on amorphous HfO₂ with 6.7 OH per nm², by heat", "what_changes": "the inhibitor"}], "method": {"slab": "The slab was cut from a glass that the learned potential PET-MAD-S 1.6 quenched from the melt, and that r²SCAN+rVV10 relaxed to zero stress. Its lower part is held, and carries three split water molecules. That potential placed the water, and annealed the slab, and r²SCAN+rVV10 then chose among several forms. It carries a layer of C₆H₆N from aniline, held by N–Hf bonds, in place of some of the face's OH (aniline + OH* → C₆H₆N* + H₂O), with 5 in the cell, or 4.2 per nm². Learned potentials proposed that packing, and it's full by our own criterion. For each sort of loss up to three molecules were tried, from the half that the potential finds better held (or the nearest pairs, for a disulfide), and the easiest is given. A weaker one may go sooner, and the last ones later. For this record DFT relaxed all but the 49 held atoms of the slab's 160 (Hf₂₈C₃₀H₃₉N₅O₅₈), in a periodic cell of 11.05 by 10.82 Å at 92° (1.19 nm²) that is 32.5 Å high.", "dft": "Plane-wave PAW DFT, with a cutoff of 540 eV (around which the plane waves fade out), the Γ point alone, Gaussian smearing of 0.01 eV and a dipole correction. Each gas is one molecule in a box, at the same cutoff. Structures were converged on r²SCAN+rVV10's own forces, to 0.03 eV/Å unless a doubt says otherwise, by our optimiser, in which a learned potential only chooses the next point. Each energy is then a single point with a search for lower electronic states, magnetic ones included. The values in HSE06-D3(BJ), optB88-vdW, rev-vdW-DF2 and ωB97M-V are such single points on r²SCAN+rVV10's structures, and not those methods' own minima or saddles.", "search_for_reactions": "The sorts of reaction were chosen by rule, from the molecule's groups and the face's sites. Each was searched with the potential PET-MAD (PET-MAD-S 1.6, learned from r²SCAN without spin), with D3(BJ) added, from many conformers at a few sites of each kind, by climbing from half-made bonds and by driving them. DFT followed the likeliest paths of the likeliest sorts, going by their tops and by how firmly their products are held. A product is its own path's, and a lower one may lie at another site. A saddle has a negative curvature in DFT, and was followed down on both sides. No barrier was searched for between the layer and a path's own start. A lower path, or another reaction altogether, may exist.", "warnings": "The optimiser's points go through the program's interface for dynamics, which can warn of a trajectory's energy whenever the search jumps to an unrelated structure. A real change of electronic state at a given structure shows against its single point, and is then listed as a doubt.", "states": "All of these are r²SCAN+rVV10's, unless a key names another method. An atom's number is its place in the cell, and a bonded neighbour is any atom within about 1.3 times the sum of the covalent radii, which at a saddle can be a mere contact. Energies count from the surface before the step, with any arriving gas far away. An imaginary wavenumber is from DFT's curvature along a direction that the optimiser's model gave, so its size is a lower limit. A slab's gap and edges are those of the whole thin slab at its k-points, surface states and underside included, so they aren't the material's own. Where a molecule has no bound empty level, its LUMO is a state of its box. The dipole is the whole cell's, and is positive where its positive end is on top. Positions are those of the molecule and the atoms that hold it, with the vacuum along +z."}, "known_errors": ["This method's transition states missed our check against measurements: r²SCAN+rVV10 put 18 of 19, mostly of small molecules on silicon and metals, lower against the gas than experiments do, and was off by 0.38 eV on average (76% of their mean size, or 3.7 decades in a rate at 250 °C), and rev-vdW-DF2 by 0.30 eV (59%). A second check judged r²SCAN+rVV10's mean errors by pass marks that we fixed beforehand. Its measurements are mostly of small molecules, and its desorptions mostly of weakly bound ones, near 200 K. The 55 free-energy barriers to desorption from metals were 22% off, mostly too high, which passes, but is no better than guessing one value for all (rev-vdW-DF2 was 30% off, mostly too low, and misses). Without Au and Ag r²SCAN+rVV10's error is 32%, which would miss. The 31 on bare oxides and graphite were 18% off, which passes (rev-vdW-DF2 was 29% off, and misses). The 20 prefactors of desorption were 1.5 decades off, mostly too high, which only just passes, but is no better than guessing one value for all. The 16 free-energy barriers to a first reaction on metals were 26% off, mostly too low, which misses (rev-vdW-DF2 was 26% off, mostly too low, and misses). The 14 free-energy barriers to a layer's decomposition on metals were 51% off, mostly too high, which misses, and is no better than guessing one value for all (rev-vdW-DF2 was 50% off, and misses). The worst was four times too high, in a perfect layer that left its fragments no free site, and 3 more layers gave no value. The 10 chances that a precursor reacts at a collision were 4.2 decades off, too high in 8, which misses, and is no better than guessing one value for all (rev-vdW-DF2 was 4.0 decades off, too high in 8, and misses). About half of those references are our estimates from the dose that saturates a face, whereas the calculation is for its best site. The 12 chances that H₂ or CH₄ reacts at a collision with a metal were 1.6 decades off, too high in 12, which passes (rev-vdW-DF2 was 1.0 decades off, too high in 10, and passes). The 43 full layers' densities were 27% off, which misses. On metals the outcome was right for 42 of 43 molecules that react on heating, and 18 of 27 that leave whole, which misses. Another 5 of its slowest cases hadn't ended. No rate was checked for a precursor of Mo, Ru or Hf, on a native oxide, or for any precursor on a layer.", "Outside the rates, energies are electronic ones, extrapolated to no smearing, with no zero-point, thermal or entropy terms and no spin–orbit coupling. They hold for this slab and coverage, and the slab's size wasn't varied for this case.", "The layer is one small, perfect patch, and its neighbours' rearranging adds noise to every energy. A molecule beside a gap, a step or an earlier loss may go much sooner. One that has made further bonds to the face or to its neighbours, which this layer leaves out, may go much later.", "These are calculated steps on ideal slabs, and no forecast of whether or where a film grows, even where the methods agree. A rule that we built on such steps called 22 of 50 published cases of selective deposition rightly (44%), where always saying “no selectivity” gets 25."], "doubts": ["This is one patch of 1.2 nm² of one glass, whose sites differ from each other and from other patches'.", "Some of these results are doubtful; see the notes after them."], "reactions": [{"sort": "leaving with a proton of the face's", "equation": "C₆H₆N* + H* → aniline", "reacting_bonds": {"where_the_path's_search_began": "with the proton of an OH bonded to two Hf, for the second molecule that was tried", "bonds_to_form": ["H94–N96"], "bonds_to_break": ["O70–H94"], "bonds_free_to_break_or_stay": ["N96–Hf71"]}, "outcome": "One saddle was found on the path.", "doubts": ["Some of these results are doubtful; see the notes after them."], "values": [{"quantity": "energy of the highest saddle, from the surface before it", "eV": {"r²SCAN+rVV10": 0.67, "HSE06-D3(BJ)": 0.66, "optB88-vdW": 0.62, "rev-vdW-DF2": 0.63, "ωB97M-V": 0.67}, "agreement": "The slab's 5 methods with dispersion agree on the sign, and span 0.05 eV, or 7% of r²SCAN+rVV10's value."}, {"quantity": "reaction energy with all the products on the surface, from the surface before it", "eV": {"r²SCAN+rVV10": -0.38, "HSE06-D3(BJ)": -0.35, "optB88-vdW": -0.5, "rev-vdW-DF2": -0.44, "ωB97M-V": -0.47}, "agreement": "The slab's 5 methods with dispersion agree on the sign, and span 0.15 eV, or 39% of r²SCAN+rVV10's value."}, {"quantity": "reaction energy with the by-product in the gas, from the surface before it", "eV": {"r²SCAN+rVV10": 1.11, "HSE06-D3(BJ)": 1.26, "optB88-vdW": 1.06, "rev-vdW-DF2": 0.84, "ωB97M-V": 1.13}, "agreement": "The slab's 5 methods with dispersion agree on the sign, and span 0.42 eV, or 38% of r²SCAN+rVV10's value."}, {"quantity": "desorption energy of the by-product, which includes the surface's relaxation afterwards, with no barrier searched for", "eV": {"r²SCAN+rVV10": 1.49, "HSE06-D3(BJ)": 1.62, "optB88-vdW": 1.56, "rev-vdW-DF2": 1.27, "ωB97M-V": 1.61}, "agreement": "The slab's 5 methods with dispersion agree on the sign, and span 0.35 eV, or 23% of r²SCAN+rVV10's value."}], "states": [{"state": "the path's start", "is": "a minimum", "energy_eV": 0.67, "lengths_Å": {"H94–N96": 1.72, "O70–H94": 1.01, "N96–Hf71": 2.25}}, {"state": "the saddle", "is": "a saddle", "energy_eV": 0.67, "lengths_Å": {"H94–N96": 1.56, "O70–H94": 1.06, "N96–Hf71": 2.28}, "angles_deg": {"O70–H94–N96": 141, "Hf71–N96–H94": 68}, "imaginary_wavenumber_per_cm": 82, "bonded_neighbours_Å": {"O70": "H94 1.06, Hf55 2.05, Hf71 2.15", "Hf71": "O56 2.03, O79 2.05, O61 2.10, O70 2.15, O67 2.18, H94 2.23, N96 2.28", "H94": "O70 1.06, Hf71 2.23", "N96": "H103 1.02, C97 1.39, Hf71 2.28"}, "bader_charges_e": {"O70": -1.33, "Hf71": 2.69, "H94": 0.6, "N96": -1.33}, "gap_eV": {"r²SCAN+rVV10": 2.88, "HSE06-D3(BJ)": 3.68}, "dipole_e_Å": 0.22}, {"state": "the path's end", "is": "a minimum", "energy_eV": -0.38, "lengths_Å": {"H94–N96": 1.02, "O70–H94": 2.5, "N96–Hf71": 2.54}, "bonded_neighbours_Å": {"O70": "Hf55 1.94, Hf71 1.99", "Hf71": "O70 1.99, O56 2.02, O61 2.09, O79 2.11, O67 2.18, N96 2.54", "H94": "N96 1.02", "N96": "H103 1.02, H94 1.02, C97 1.42, Hf71 2.54"}, "bader_charges_e": {"O70": -1.3, "Hf71": 2.69, "H94": 0.4, "N96": -1.17}, "gap_eV": {"r²SCAN+rVV10": 2.86, "HSE06-D3(BJ)": 3.61}, "dipole_e_Å": 0.41}, {"state": "the surface after the step", "is": "a minimum", "bonded_neighbours_Å": {"O70": "Hf55 1.96, Hf71 1.97", "Hf71": "O70 1.97, O56 1.97, O61 2.07, O79 2.08, O67 2.17"}, "bader_charges_e": {"O70": -1.31, "Hf71": 2.67}, "gap_eV": {"r²SCAN+rVV10": 2.82, "HSE06-D3(BJ)": 3.55}, "band_edges_from_the_vacuum_eV": {"r²SCAN+rVV10": {"highest_filled": -4.63, "lowest_empty": -1.8}, "HSE06-D3(BJ)": {"highest_filled": -5.0, "lowest_empty": -1.45}}, "dipole_e_Å": 0.27, "other_bonds_since_the_reactants": "Hf73–O92 formed"}, {"state": "the leaving gas", "is": "a molecule of C₆H₇N", "lengths_Å": {"H94–N96": 1.01}, "bonded_neighbours_Å": {"H94": "N96 1.01", "N96": "H94 1.01, H103 1.01, C97 1.39"}, "bader_charges_e": {"H94": 0.39, "N96": -1.15}, "homo_lumo_gap_eV": {"r²SCAN+rVV10": 4.29, "HSE06-D3(BJ)": 5.05}}], "positions_Å": {"the saddle": "Hf55 4.11 4.93 17.11; O56 6.75 6.88 13.47; O61 8.27 4.73 14.83; O67 7.87 8.71 14.91; O70 5.86 5.81 16.53; Hf71 7.47 6.61 15.34; O79 9.50 6.81 15.55; H94 6.50 6.16 17.30; N96 7.67 7.16 17.55; C97 7.31 8.23 18.36; C98 6.01 8.33 18.90; C99 5.69 9.35 19.78; C100 6.62 10.32 20.13; C101 7.89 10.25 19.58; C102 8.24 9.23 18.70; H103 8.67 7.02 17.64; H104 5.30 7.54 18.71; H105 4.70 9.35 20.24; H106 6.36 11.11 20.83; H107 8.63 11.00 19.84; H108 9.25 9.17 18.31", "the surface after the step": "Hf55 4.42 5.09 16.97; O56 6.74 6.87 13.42; O61 8.31 4.73 14.76; O67 7.83 8.67 14.94; O70 6.05 6.08 16.53; Hf71 7.46 6.55 15.23; O79 9.48 6.81 15.65"}, "notes_on_the_results": {"doubts": ["Its top has no imaginary vibration among the atoms that were moved, so it's very flat, or needs more of the face to move.", "The path's start lies 0.67 eV above the surface before the step. No path up to it was converged, so a higher saddle may lie there.", "By the surface after the step, Hf73–O92 formed too. The energies include that."]}}], "rates": {"about": "Rates are by transition-state theory, from each named method's energies on r²SCAN+rVV10's structures, with a value for each temperature. The spread is the range of the methods' logarithms. rev-vdW-DF2 and optB88-vdW are close kin, so their agreement shows little. Gases are ideal, with their translation, rigid rotation, symmetry number and spin. Calculated vibrations are r²SCAN+rVV10's harmonic ones, of the whole molecule and of the surface's light atoms that it engages. A small imaginary one counts as real, and any under 50 cm⁻¹ is raised to that. Estimated vibrations come from a rule of ours, which turns a gas's rigid motions into soft vibrations and is fitted to calculated ones, so their prefactors are only typical ones. On 919 calculated states, most of them outside that fit, it misses the free energy's thermal part by 12% on average (about 13-fold in a rate at 280 °C), and by far more with bulky ligands, so it's shifted to match a like calculated state where there is one. Every site is taken to cover 0.2 nm², to match the calculated one, to ignore its neighbours and to trap each molecule that strikes it while it's empty. Desorption follows from that by detailed balance. “At once” marks a constant over kT/h, about 10¹³ s⁻¹, where this theory fails and no spread is given. A reaction's rate is how fast an unreacted site is converted for good, if that were its only reaction. A layer's group that leaves as a molecule counts as lost only once it's in the gas. Tunnelling, other conformers and a weakly bound molecule's free gliding are left out, so the spread isn't the whole error. These are single steps on an ideal face, and not rates of growth.", "celsius": [150, 250, 350, 450], "reactions": [{"equation": "C₆H₆N* + H* → aniline", "vibrations": "calculated and estimated", "over_its_transition_state": {"log10_prefactor_per_second_at_250_C": 13.5, "arrhenius_activation_energy_eV_at_250_C": {"r²SCAN+rVV10": 0.72, "rev-vdW-DF2": 0.67, "optB88-vdW": 0.67, "HSE06-D3(BJ)": 0.71, "ωB97M-V": 0.71}, "log10_rate_constant_per_second": {"r²SCAN+rVV10": [4.9, 6.5, 7.7, 8.5], "rev-vdW-DF2": [5.5, 7.0, 8.1, 8.8], "optB88-vdW": [5.5, 7.0, 8.1, 8.8], "HSE06-D3(BJ)": [5.0, 6.6, 7.7, 8.6], "ωB97M-V": [5.0, 6.6, 7.7, 8.5], "spread": [0.6, 0.5, 0.4, 0.3]}}, "log10_reverse_rate_constant_per_second": {"r²SCAN+rVV10": [0.4, 2.8, 4.4, 5.6], "rev-vdW-DF2": [0.3, 2.7, 4.3, 5.5], "optB88-vdW": [-0.3, 2.1, 3.9, 5.1], "HSE06-D3(BJ)": [0.8, 3.1, 4.7, 5.8], "ωB97M-V": [-0.6, 1.9, 3.7, 5.0], "spread": [1.4, 1.2, 1.0, 0.8]}, "desorption_of_its_by_product": {"log10_prefactor_per_second_at_250_C": 18.0, "arrhenius_activation_energy_eV_at_250_C": {"r²SCAN+rVV10": 1.37, "rev-vdW-DF2": 1.15, "optB88-vdW": 1.43, "HSE06-D3(BJ)": 1.49, "ωB97M-V": 1.48}, "log10_rate_constant_per_second": {"r²SCAN+rVV10": [1.7, 4.8, 6.9, 8.4], "rev-vdW-DF2": [4.3, 7.0, 8.7, 10.0], "optB88-vdW": [0.9, 4.2, 6.4, 8.0], "HSE06-D3(BJ)": [0.2, 3.6, 5.9, 7.6], "ωB97M-V": [0.3, 3.7, 6.0, 7.6], "spread": [4.1, 3.4, 2.8, 2.4]}}, "log10_rate_per_site_per_second": {"r²SCAN+rVV10": [1.7, 4.8, 6.9, 8.2], "rev-vdW-DF2": [4.3, 6.7, 8.0, 8.8], "optB88-vdW": [0.9, 4.2, 6.4, 7.9], "HSE06-D3(BJ)": [0.2, 3.6, 5.9, 7.5], "ωB97M-V": [0.3, 3.7, 6.0, 7.6], "spread": [4.1, 3.1, 2.1, 1.3]}}]}, "notes_on_the_results": {"doubts": ["The layer is crowded, in that its weakest molecule gains 0.5 eV less than a lone one in r²SCAN+rVV10. Any one molecule's loss can relieve that, so a fast loss may only thin the layer."]}, "run_times": ["r²SCAN+rVV10 relaxation, with the learned potential PET-MAD choosing the steps, 2 runs (146 to 160 atoms): 76 to 146 s each on 16 vCPUs (AMD EPYC).", "r²SCAN+rVV10 single point, with a search for lower electronic states, 6 runs (146 to 160 atoms): 263 to 451 s each on 16 vCPUs (AMD EPYC).", "search for the step's paths with the learned potential PET-MAD and D3(BJ) (160 atoms): 3,641 s on 32 vCPUs (AMD EPYC).", "r²SCAN+rVV10 search for saddles and their ends in the DFT code, with the learned potential PET-MAD choosing the steps (160 atoms): 1,095 s on 16 vCPUs (AMD EPYC).", "r²SCAN+rVV10 relaxation of a molecule in the DFT code, with the learned potential PET-MAD choosing the steps (14 atoms): 58 s on 8 vCPUs (AMD EPYC).", "r²SCAN+rVV10 single point of a molecule in the DFT code, with a search for lower electronic states (14 atoms): 82 s on 8 vCPUs (AMD EPYC).", "rev-vdW-DF2 single point of a molecule in the DFT code, with a search for lower electronic states (14 atoms): 38 s on 8 vCPUs (AMD EPYC).", "optB88-vdW single point of a molecule in the DFT code, with a search for lower electronic states (14 atoms): 41 s on 8 vCPUs (AMD EPYC).", "HSE06-D3(BJ) single point of a molecule in the DFT code, with a search for lower electronic states (14 atoms): 55 s on 8 vCPUs (AMD EPYC).", "ωB97M-V single point of a molecule in the DFT code, with a search for lower electronic states (14 atoms): 141 s on 8 vCPUs (AMD EPYC).", "rev-vdW-DF2 single point, with a search for lower electronic states (160 atoms): 109 s on 16 vCPUs (Intel Xeon).", "optB88-vdW single point, with a search for lower electronic states (160 atoms): 81 s on 16 vCPUs (AMD EPYC).", "HSE06-D3(BJ) single point, with a search for lower electronic states (160 atoms): 23 s on one H100.", "ωB97M-V single point, with a search for lower electronic states (160 atoms): 41 s on one H200.", "rev-vdW-DF2 single points on 3 structures in the DFT code, with a search for lower electronic states (160 atoms): 313 s on 16 vCPUs (AMD EPYC).", "optB88-vdW single points on 3 structures in the DFT code, with a search for lower electronic states (160 atoms): 212 s on 16 vCPUs (AMD EPYC).", "HSE06-D3(BJ) single points on 3 structures in the DFT code, with a search for lower electronic states (160 atoms): 73 s on one H200.", "ωB97M-V single points on 3 structures in the DFT code, with a search for lower electronic states (160 atoms): 138 s on one H200.", "r²SCAN+rVV10 force constants by finite differences in the DFT code, 9 runs (146 to 160 atoms): 164 to 2,680 s each on 16 vCPUs (AMD EPYC, Intel Xeon).", "r²SCAN+rVV10 force constants by finite differences in the DFT code (14 atoms): 641 s on 8 vCPUs (AMD EPYC)."]}